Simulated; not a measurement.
{"formula": "MgIr2B2", "space_group": "I4/mmm", "property": "relaxed structure and formation energy", "method": {"name": "r²SCAN", "program": "our DFT code", "known_error": "On alloys and other crystals with few anions or none in our tests, it missed measured formation enthalpies by 0.05 eV per atom and volumes by 1.5% on average. Its competing phases and elements may have used one too. Put on one zero, their energies agreed within 0.13 meV per atom in nine of ten, but about one magnetic run in fifty ended in another state."}, "notes": ["A learned potential took the relaxation's first steps, and DFT finished it. No distortion of lower symmetry was looked for, except any that an order of spins or orbitals brings, so the crystal may be unstable against one.", "The values with spin–orbit coupling rest on a further run, with no atom moved. All the others leave it out. In our tests on six compounds, our DFT code and VASP differed by 0.01 eV per atom on average in the coupling's effect on the formation energy.", "The hull is built from a list of measured and predicted phases of these elements, in the same method. Most of those were relaxed by a learned potential and then loosely by DFT, which in a few left the potential's cell as it was.", "In our tests the cohesive energies of 22 transition metals missed by 0.4 eV per atom on average, and a compound carries its elements' errors in proportion.", "The states at the Fermi level are averaged over about 0.1 eV.", "The formation energy is relative to hcp Mg, fcc Ir and α-rhombohedral B."], "structure": {"cell": {"a": 3.825, "c": 8.144}, "sites": [["Mg", "2a", 0, 0, 0], ["Ir", "4d", 0, 0.5, 0.25], ["B", "4e", 0, 0, 0.3848]], "relaxed_in": "r²SCAN", "before_relaxation": {"source": "a calculated one from the Open Quantum Materials Database", "space_group": "I4/mmm", "cell": {"a": 3.843, "c": 8.184}, "sites": [["Mg", "2a", 0, 0, 0], ["Ir", "4d", 0, 0.5, 0.25], ["B", "4e", 0, 0, 0.3866]]}}, "values": {"formation_energy_eV_per_atom": -0.479, "energy_above_hull_meV_per_atom": 12, "cohesive_energy_eV_per_atom": 6.15, "band_gap_eV": 0.0, "states_at_fermi_level_per_eV_per_atom": 0.13, "unenhanced_sommerfeld_coefficient_mJ_per_K2_per_mol_of_atoms": 0.31, "density_g_per_cm3": 11.99, "volume_Å3_per_atom": 11.92, "magnetic_order": "none", "formation_energy_with_spin_orbit_eV_per_atom": -0.461, "band_gap_with_spin_orbit_eV": 0.0, "states_at_fermi_level_with_spin_orbit_per_eV_per_atom": 0.12, "dimensions_of_bonding": 3, "is_polar": false, "nearest_neighbours_Å": {"B–B": 1.88, "Ir–B": 2.21, "Mg–Ir": 2.79}, "neighbours": {"Mg": "8 Ir at 2.79 Å and 8 B at 2.86 Å [2 more B at 3.13 Å]", "Ir": "4 B at 2.21 Å, 4 Ir at 2.70 Å and 4 Mg at 2.79 Å [IrB₄ tetrahedron, angles 104 to 120°]", "B": "1 B at 1.88 Å, 4 Ir at 2.21 Å and 4 Mg at 2.86 Å"}, "shortest_distances_of_other_pairs_Å": {"Mg–Mg": 3.83}, "lowest_mixture_of_other_formulas": [{"formula": "Mg10Ir19B16", "space_group": "I-43m", "share_of_atoms": 0.881, "formation_energy_eV_per_atom": -0.521, "structure_is_from": "the Materials Project"}, {"formula": "Ir4B5", "space_group": "P2_1/m", "share_of_atoms": 0.063, "formation_energy_eV_per_atom": -0.238, "structure_is_from": "our own calculations"}, {"formula": "Mg2B25", "space_group": "P-4n2", "share_of_atoms": 0.056, "formation_energy_eV_per_atom": -0.1, "structure_is_by_analogy": true}], "energy_above_that_mixture_meV_per_atom": 1}, "notes_on_the_results": {"notes": ["The crystal lies 12 meV per atom above another structure of this formula, one built by analogy with a form of CaIr₂B₂, in space group Fddd. That structure has a formation energy of −0.491 eV per atom and 13.7 Å³ per atom, and is listed with 10 atoms in its primitive cell. On its own mesh of k-points, that structure's gap is zero in r²SCAN.", "No lower state came from starting with parallel spins."]}, "run_times": {"relaxation_and_ground_state": ["The learned potential PET-MAD, first guess at the structure, which DFT may not use (5 atoms): 10 s on 4 vCPUs (Intel Xeon).", "Our DFT code, r²SCAN single point, 5 runs (5 atoms): from 7 s (600 k-points, spin-polarised, light settings) to 11 s (1,600 k-points) on 4 vCPUs (AMD EPYC), summing to 42 s.", "Our DFT code, r²SCAN relaxation (5 atoms, 600 k-points, 6 steps): 8 s on 4 vCPUs (AMD EPYC).", "Our DFT code, r²SCAN single point with band energies (5 atoms, 800 k-points, bands at 301 k-points): 12 s on 4 vCPUs (AMD EPYC).", "Our DFT code, r²SCAN single point with density of states (5 atoms, 432 k-points, 3,456-point k-mesh for the density of states): 7 s on 4 vCPUs (AMD EPYC).", "Our DFT code, r²SCAN+SOC single point with density of states (5 atoms, 432 k-points, 3,456-point k-mesh for the density of states): 9 s on 16 vCPUs (AMD EPYC).", "Together these used 7.7 vCPU-minutes."]}}